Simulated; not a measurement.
{"formula": "Cu2ZnGeTe3S", "space_group": "Cm", "property": "Seebeck coefficient against doping and temperature", "of": {"carriers": "holes"}, "method": {"name": "Boltzmann equation at a constant relaxation time, on HSE06's bands with spin–orbit coupling, as our own script fitted them to its levels and r²SCAN's", "program": "The DFT code and BoltzTraP2 26.3.1", "known_error": "In our tests on five undoped semimetals at 300 K, it had the wrong sign in two, and missed the measured coefficients by 8 to 79 μV/K, while it gave another, Fe₂VAl, a false gap of about 1 eV. In later tests with the DFT code on ScAs and WSi₂, whose bands overlap by over 1 eV, it had the right signs, and missed their small coefficients by up to 7 μV/K. In our tests on 16 doped crystals with gaps under 1 eV in r²SCAN, it missed 66 measured coefficients by 20 μV/K in the median, and nine in ten by under 70."}, "notes": ["BoltzTraP2 interpolated the bands from 444 k-points that symmetry leaves distinct, and misses further points near the edges by about 2 meV.", "The undoped values hang on the gap, and the coefficient above all on the assumption that electrons and holes have the same relaxation time. At 300 K they hold only for a perfect crystal, since a real one's defects can outnumber so few carriers.", "Each mass is that of one parabolic band with as many holes and the same conductivity or Seebeck coefficient. Those are of the holes alone, and count the undoped crystal's own among them.", "The values without an axis are for grains of all orientations side by side. In so low a symmetry the axes are the conductivity's principal ones, which are found anew at each doping and temperature.", "While one sign of carrier conducts, the coefficient depends on how the relaxation time changes with energy, and not on its length. The second set of values has scattering in proportion to the density of states, which in doped crystals missed measurements by more, nearly always falling short, and sometimes had the wrong sign.", "Doping only moves the Fermi level in the static crystal's bands, which is crude at 10²¹ per cm³. Phonon drag and polarons are left out, and whether the crystal can be so doped or so heated isn't calculated.", "The remaining notes are on the crystal's structure and ground state.", "r²SCAN+rVV10 puts Cu's and Ag's filled d levels too high, so such a compound's gap is typically 0.6 to 1.1 eV too narrow, and can close."], "caution": "Some of these results are doubtful; see the notes after them.", "structure": {"cell": {"a": 8.185, "b": 8.263, "c": 7.051, "beta": 124.96}, "sites": [["Cu", "4b", 0, 0.2235, 0], ["Zn", "2a", 0.4655, 0, 0.4591], ["Ge", "2a", 0.0059, 0, 0.4673], ["Te", "2a", 0.613, 0, 0.2034], ["Te", "4b", 0.1221, 0.2503, 0.7407], ["S", "2a", 0.112, 0, 0.2246]], "relaxed_in": "r²SCAN+rVV10", "starting_structure": "a calculated one from the Open Quantum Materials Database"}, "values": {"net_doping_per_cm3": [1e+18, 1e+19, 1e+20, 1e+21], "seebeck_coefficient_microvolt_per_K": {"300 K": [377, 198, 80, 48], "600 K": [378, 316, 162, 88], "900 K": [5, 319, 233, 120]}, "seebeck_coefficient_with_scattering_by_density_of_states_microvolt_per_K": {"300 K": [299, 118, 24, 8], "600 K": [164, 211, 66, 21], "900 K": [-172, 109, 112, 35]}, "seebeck_coefficient_by_axis_microvolt_per_K": {"best conducting": {"300 K": [373, 192, 70, 51], "600 K": [407, 302, 149, 93], "900 K": [73, 331, 224, 122]}, "second": {"300 K": [391, 215, 91, 39], "600 K": [378, 332, 169, 73], "900 K": [25, 321, 231, 104]}, "third": {"300 K": [377, 206, 106, 50], "600 K": [248, 351, 200, 96], "900 K": [-162, 270, 272, 135]}}, "conductivity_over_relaxation_time_1e18_per_ohm_m_s": {"300 K": [0.08, 0.75, 5.8, 42], "600 K": [0.077, 0.61, 5.3, 41], "900 K": [0.35, 0.61, 4.8, 40]}, "conductivity_over_relaxation_time_by_axis_1e18_per_ohm_m_s": {"best conducting": {"300 K": [0.16, 1.5, 10, 65], "600 K": [0.14, 1.1, 9.0, 65], "900 K": [0.51, 1.0, 8.1, 63]}, "second": {"300 K": [0.055, 0.53, 5.0, 36], "600 K": [0.062, 0.49, 4.6, 34], "900 K": [0.29, 0.51, 4.2, 32]}, "third": {"300 K": [0.024, 0.22, 2.0, 25], "600 K": [0.031, 0.21, 2.1, 24], "900 K": [0.24, 0.28, 2.2, 23]}}, "undoped_seebeck_coefficient_microvolt_per_K": {"300 K": -101, "600 K": -82, "900 K": -67}, "undoped_seebeck_coefficient_with_scattering_by_density_of_states_microvolt_per_K": {"300 K": -366, "600 K": -259, "900 K": -198}, "undoped_seebeck_coefficient_by_axis_microvolt_per_K": {"best conducting": {"300 K": 111, "600 K": 17, "900 K": -4}, "second": {"300 K": -181, "600 K": -78, "900 K": -40}, "third": {"300 K": -509, "600 K": -298, "900 K": -216}}, "undoped_conductivity_over_relaxation_time_1e18_per_ohm_m_s": {"300 K": 0.00034, "600 K": 0.049, "900 K": 0.36}, "undoped_conductivity_over_relaxation_time_by_axis_1e18_per_ohm_m_s": {"best conducting": {"300 K": 0.00052, "600 K": 0.072, "900 K": 0.51}, "second": {"300 K": 0.00027, "600 K": 0.041, "900 K": 0.3}, "third": {"300 K": 0.00022, "600 K": 0.034, "900 K": 0.27}}, "undoped_carriers_of_each_sign_per_cm3": {"300 K": 1700000000000000.0, "600 K": 3e+17, "900 K": 2.5e+18}, "fermi_level_below_the_valence_band_top_eV": {"300 K": [-0.05, 0.02, 0.14, 0.39], "600 K": [-0.16, -0.04, 0.11, 0.38], "900 K": [-0.23, -0.13, 0.06, 0.35]}, "conductivity_mass_in_electron_masses": {"300 K": [0.35, 0.37, 0.49, 0.67], "600 K": [0.45, 0.46, 0.54, 0.69], "900 K": [0.54, 0.54, 0.59, 0.71]}, "seebeck_mass_in_electron_masses": {"300 K": [0.4, 0.44, 0.6, 1.6], "600 K": [0.57, 0.59, 0.74, 1.6], "900 K": [0.79, 0.8, 0.92, 1.5]}, "highest_power_factor_over_relaxation_time_1e10_W_per_m_K2_s": {"300 K": 9.5, "600 K": 32, "900 K": 56}, "doping_at_that_power_factor_per_cm3": {"300 K": 1e+21, "600 K": 1e+21, "900 K": 1e+21}, "seebeck_coefficient_at_that_power_factor_microvolt_per_K": {"300 K": 48, "600 K": 88, "900 K": 120}, "with_a_coefficient_of_at_least_100_microvolt_per_K": {"highest_power_factor_over_relaxation_time_1e10_W_per_m_K2_s": {"300 K": 3.8, "600 K": 28}, "doping_at_that_power_factor_per_cm3": {"300 K": 6e+19, "600 K": 7e+20}, "seebeck_coefficient_at_that_power_factor_microvolt_per_K": {"300 K": 103, "600 K": 100}}, "gap_of_these_bands_eV": 0.41}, "ground_state": {"method": "r²SCAN+rVV10", "program": "dft", "energy_above_hull_meV_per_atom": 61, "magnetic_order": "none"}, "notes_on_the_results": {"notes": ["The bands are r²SCAN's, corrected by a fit to HSE06's own levels at 42 k-points. Near the edges the fit misses a point that is left out of it by about 8 meV, on average.", "The bands have a gap of 0.41 eV, against an overlap of 0.09 eV in r²SCAN with spin–orbit coupling. HSE06 was made self-consistent on a thin k-mesh, which can widen a narrow gap by about 0.05 eV.", "Within 0.3 eV of their top, the valence bands have maxima at a point near k = (0, 0.06, 0) (one valley, in one spin–orbit branch). Here k is in the reciprocal axes of the conventional cell. Valleys with a barrier of under 15 meV between them count as one. Where the coupling parts the spins, a valley that is named for a point may lie beside it.", "If the real crystal has a gap, even HSE06 may leave it too narrow or closed, since the structure was relaxed without one, which can move the bonds that set it.", "The undoped crystal's own electrons and holes change the coefficient by 10 μV/K or more up to 10¹⁸ per cm³ at 600 K and up to 10¹⁹ at 900 K, and the second set's often at heavier doping and lower temperature too. Those values hang on the gap, and on giving electrons and holes the same relaxation time.", "The highest power factor is sought among the dopings of 10¹⁷ to 10²¹ per cm³ that give the coefficient the carriers' own sign, and leave the Fermi level within 0.5 eV of the gap. At 300, 600 and 900 K it is still rising at one of those limits. At 300 and 600 K its coefficient is under 100 μV/K in size, so the carriers' own conduction of heat would leave a poor thermoelectric."]}, "run_times": {"this_property": ["r²SCAN single point, 2 runs (8 atoms): 25 s (60 k-points) and 35 s (200 k-points) on 4 vCPUs (Intel Xeon).", "r²SCAN single point with band energies, 3 runs (8 atoms, 128 k-points): from 25 s (bands at 14 k-points) to 1.8 min (bands at 1,053 k-points) on 4 vCPUs (Intel Xeon), summing to 3.3 min.", "r²SCAN+SOC single point with band energies, 9 runs (8 atoms, 100 k-points): from 15 s (bands at 8 k-points) to 49 s (bands at 110 k-points) on 16 vCPUs (AMD EPYC), summing to 5.5 min.", "Gaussian-process model of a hybrid's correction to the bands, 3 runs: 2 to 4 s each on 4 vCPUs, summing to 9 s.", "HSE06+SOC single point with band energies, 2 runs (8 atoms, 16 k-points, light settings): 1.8 min (bands at 15 k-points) and 2.2 min (bands at 19 k-points) on 16 vCPUs (AMD EPYC).", "BoltzTraP2, band interpolation and Boltzmann transport (8 atoms, 8 bands, 444 irreducible k-points): 23 s on 4 vCPUs (AMD EPYC).", "BoltzTraP2, band interpolation and search for valleys (8 atoms, 8 bands, 444 irreducible k-points): 23 s on 4 vCPUs (AMD EPYC).", "Together these used 2.9 vCPU-hours."]}}